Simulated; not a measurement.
{"formula": "TiCrMn", "space_group": "Imma", "property": "orbital make-up of the electronic states", "method": {"name": "r²SCAN, with Löwdin's projections of the states", "program": "our DFT code", "known_error": "In our tests on 61 crystals, our DFT code and VASP agreed within 0.05 eV on a centre and 1 point on a share nine times in ten, but another choice of orbitals often changes a share by 10 to 60% of itself, and typically moves a centre by 0.1 eV, or by 0.3 for an early metal's d and 0.7 for a metal's p."}, "notes": ["Our DFT code projects the states on free atoms' orbitals, made orthogonal by Löwdin's method, and our own script averages over energy, so counts and shares are approximate.", "A shell's centre is the mean energy of the middle 80% of its filled states, over all its element's atoms, and its marks are the means around their 10% and 90% points. Its count includes its share of the bonds, so a formally empty shell has one too.", "Energies are from the Fermi level, and states are counted down to −12 eV, or −17 for Ti 3d and Cr 3d. A shell may have gaps between its marks, so its centre is a mean and needn't be a level. Weight in a distant band can pull a mark far out, and the centre too.", "Densities of states are of both spins, and are converged to about 5%, except beside narrow peaks and in dips. Those at the Fermi level are averaged over about 0.1 eV, so beside a steep edge they take in its tail.", "The rest of the states lies in shells that aren't named, such as most elements' outer s, or in no orbital, as between the atoms. Most metals' empty p shells aren't projected on, so their neighbours' counts and shares take in part of that weight.", "The remaining notes are on the crystal's structure and ground state.", "r²SCAN puts the magnetic metals Cr, Fe and Co too low in energy beside many of their compounds, so one that has been made can seem unstable, most of all where that element is among its competing phases.", "r²SCAN can give a metal moments that are too large, or that the real one lacks, and can choose the wrong order."], "values": {"filled_shells": {"Ti 3d": {"electrons_per_atom": 2.9, "centre_eV": -1.67, "lower_mark_eV": -3.6, "upper_mark_eV": -0.6}, "Cr 3d": {"electrons_per_atom": 5.3, "centre_eV": -2.06, "lower_mark_eV": -3.7, "upper_mark_eV": -0.7}, "Mn 3d": {"electrons_per_atom": 5.8, "centre_eV": -2.35, "lower_mark_eV": -3.8, "upper_mark_eV": -0.8}}, "states_at_the_fermi_level_per_eV_per_atom": 0.55, "mean_states_per_eV_per_atom_in_ranges_from_the_fermi_level": {"−1.5 to 0 eV": 1.21, "−0.3 to 0 eV": 0.54, "0 to 0.3 eV": 0.66, "0 to 1.5 eV": 1.21}, "shares_at_the_fermi_level_percent": {"Cr 3d": 37, "Mn 3d": 29, "Ti 3d": 25, "the rest": 9}, "states_at_the_fermi_level_per_eV_per_atom_of_its_element": {"Ti 3d": 0.42, "Cr 3d": 0.61, "Mn 3d": 0.48}}, "structure": {"cell": {"a": 4.718, "b": 4.998, "c": 6.788}, "sites": [["Ti", "4e", 0, 0.25, 0.6243], ["Cr", "4c", 0.25, 0.25, 0.25], ["Mn", "4a", 0, 0, 0]], "relaxed_in": "r²SCAN", "starting_structure": "a calculated one from the Alexandria database"}, "ground_state": {"method": "r²SCAN", "program": "our DFT code", "energy_above_hull_meV_per_atom": 68, "magnetic_order": "ferrimagnetic"}, "notes_on_the_results": {"notes": ["Within 1.5 eV of the Fermi level the density of states, per eV and atom and averaged over about 0.1 eV, is highest (2.05) at −1.15 eV. It stays above half of that from −2.98 to −0.63 eV, which reaches beyond those 1.5 eV. Within 1.5 eV of the Fermi level it is lowest (0.53) at −0.10 eV."]}, "run_times": {"this_property": ["Our DFT code, r²SCAN single point with density of states (6 atoms, 9×9×9 k-mesh, 17×17×17 k-mesh for the density of states, spin-polarised): 41 s on 16 vCPUs (AMD EPYC)."]}}